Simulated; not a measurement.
{"formula": "PbSnTe2", "space_group": "R3m", "property": "Seebeck coefficient against doping and temperature", "of": {"carriers": "electrons"}, "method": {"name": "Boltzmann equation at a constant relaxation time, on HSE06's bands with spin–orbit coupling, as our own script fitted them to its levels and r²SCAN's", "program": "The DFT code and BoltzTraP2 26.3.1", "known_error": "In our tests on five undoped semimetals at 300 K, it had the wrong sign in two, and missed the measured coefficients by 8 to 79 μV/K, while it gave another, Fe₂VAl, a false gap of about 1 eV. In later tests with the DFT code on ScAs and WSi₂, whose bands overlap by over 1 eV, it had the right signs, and missed their small coefficients by up to 7 μV/K. In our tests on 16 doped crystals with gaps under 1 eV in r²SCAN, it missed 66 measured coefficients by 20 μV/K in the median, and nine in ten by under 70. Our checks add no k-points between the lines that a note describes, so a value can occasionally be off by several times what they show, above all where many bands cross near an edge, as in a supercell."}, "notes": ["Each mass is that of one parabolic band with as many electrons and the same conductivity or Seebeck coefficient. Those are of the electrons alone, and count the undoped crystal's own among them.", "The values without an axis are for grains of all orientations side by side.", "While one sign of carrier conducts, the coefficient depends on how the relaxation time changes with energy, and not on its length. The second set of values has scattering in proportion to the density of states, which in doped crystals missed measurements by more, nearly always falling short, and sometimes had the wrong sign.", "The highest power factor is sought among the dopings of 10¹⁷ to 10²¹ per cm³ that give the coefficient the carriers' own sign, and leave the Fermi level within 0.5 eV of the gap.", "Doping only moves the Fermi level in the static crystal's bands, which is crude at 10²¹ per cm³. Phonon drag and polarons are left out, and whether the crystal can be so doped or so heated isn't calculated.", "The remaining notes are on the crystal's structure and ground state.", "Without spin–orbit coupling, the gap in r²SCAN+rVV10 of a compound of Pb, Bi or Po can be far wider than the real one, as it is in PbTe and Bi₂Te₃.", "With spin–orbit coupling a gap in r²SCAN+rVV10 is usually too narrow, so it needn't be nearer the real one than the gap without."], "caution": "Some of these results are doubtful; see the notes after them.", "values": {"net_doping_per_cm3": [1e+18, 1e+19, 1e+20, 1e+21], "seebeck_coefficient_microvolt_per_K": {"300 K": [-312, -268, -103, -29], "600 K": [-64, -197, -171, -57], "900 K": [-56, -95, -195, -84]}, "seebeck_coefficient_with_scattering_by_density_of_states_microvolt_per_K": {"300 K": [null, null, null, 10], "600 K": [null, null, -117, 3], "900 K": [7, -14, -113, -11]}, "seebeck_coefficient_by_axis_microvolt_per_K": {"a": {"300 K": [null, null, -106, -32], "600 K": [null, -145, -174, -64], "900 K": [null, -43, -191, -93]}, "c": {"300 K": [null, null, -101, -25], "600 K": [-182, -258, -168, -50], "900 K": [-138, -168, -200, -73]}}, "conductivity_over_relaxation_time_1e18_per_ohm_m_s": {"300 K": [null, null, 13, 92], "600 K": [1.6, 2.1, 12, 88], "900 K": [5.1, 5.3, 12, 82]}, "conductivity_over_relaxation_time_by_axis_1e18_per_ohm_m_s": {"a": {"300 K": [null, null, 9.4, 73], "600 K": [1.5, 1.7, 9.0, 71], "900 K": [4.6, 4.6, 9.3, 67]}, "c": {"300 K": [null, null, 20, 130], "600 K": [1.9, 2.8, 18, 120], "900 K": [6.1, 6.6, 18, 110]}}, "undoped_seebeck_coefficient_microvolt_per_K": {"300 K": null, "600 K": null, "900 K": -51}, "undoped_seebeck_coefficient_with_scattering_by_density_of_states_microvolt_per_K": {"300 K": null, "600 K": null, "900 K": 9}, "undoped_seebeck_coefficient_by_axis_microvolt_per_K": {"a": {"300 K": null, "600 K": null, "900 K": null}, "c": {"300 K": null, "600 K": -166, "900 K": -134}}, "undoped_conductivity_over_relaxation_time_1e18_per_ohm_m_s": {"300 K": null, "600 K": 1.6, "900 K": 5.0}, "undoped_conductivity_over_relaxation_time_by_axis_1e18_per_ohm_m_s": {"a": {"300 K": null, "600 K": 1.5, "900 K": 4.6}, "c": {"300 K": null, "600 K": 1.8, "900 K": 6.0}}, "undoped_carriers_of_each_sign_per_cm3": {"300 K": 4.4e+17, "600 K": 6.7e+18, "900 K": 2.5e+19}, "fermi_level_above_the_conduction_band_bottom_eV": {"300 K": [-0.07, -0.01, 0.09, 0.38], "600 K": [-0.1, -0.07, 0.06, 0.36], "900 K": [-0.1, -0.09, 0.02, 0.33]}, "conductivity_mass_in_electron_masses": {"300 K": [null, null, 0.22, 0.31], "600 K": [0.22, 0.22, 0.23, 0.32], "900 K": [0.25, 0.25, 0.25, 0.34]}, "seebeck_mass_in_electron_masses": {"300 K": [null, 0.8, 0.8, 0.96], "600 K": [0.81, 0.81, 0.82, 0.97], "900 K": [0.84, 0.84, 0.85, 0.98]}, "highest_power_factor_over_relaxation_time_1e10_W_per_m_K2_s": {"300 K": null, "600 K": 37, "900 K": 64}, "doping_at_that_power_factor_per_cm3": {"300 K": null, "600 K": 2e+20, "900 K": 4e+20}, "seebeck_coefficient_at_that_power_factor_microvolt_per_K": {"300 K": null, "600 K": -138, "900 K": -130}, "gap_of_these_bands_eV": 0.16}, "structure": {"cell": {"a": 4.42, "c": 24.235}, "sites": [["Pb", "3a", 0, 0, 0], ["Sn", "3a", 0, 0, 0.172], ["Te", "3a", 0, 0, 0.5937], ["Te", "3a", 0, 0, 0.7713]], "relaxed_in": "r²SCAN+rVV10", "starting_structure": "a calculated one from the Alexandria database"}, "ground_state": {"method": "r²SCAN+rVV10", "program": "dft", "energy_above_hull_meV_per_atom": 58, "magnetic_order": "none"}, "notes_on_the_results": {"notes": ["The bands are r²SCAN's, corrected by a fit to HSE06's own levels at 53 k-points. Near the edges the fit misses a point that is left out of it by about 4 meV, on average.", "The bands have a gap of 0.16 eV, against a gap of 0.03 eV in r²SCAN with spin–orbit coupling.", "Within 0.3 eV of their bottom, the conduction bands have minima at a point near k = (0.43, 0, 0.96) (6 valleys, with one spin) and at a point near k = (0.17, 0.42, 1) (6 valleys, with one spin, 0.01 eV higher). Here k is in the reciprocal axes of the conventional cell. Valleys with a barrier of under 15 meV between them count as one. Where the coupling parts the spins, a valley that is named for a point may lie beside it. Where two bands cross, the interpolation can make the crossing look like a valley.", "The sums count the calculated bands' states within 1.2 eV of the band edges, with BoltzTraP2's limit on the Fermi function's argument (fd._FD_XMAX) set to 60. For the second set, our script finds the mean squared velocity at each energy in bins of 0.005 meV, on up to eight randomly shifted k-meshes.", "BoltzTraP2 interpolated the bands from 3,343 k-points that symmetry leaves distinct, and misses further points near the edges by about 2 meV. The crystal's lattice planes lie up to 8.1 Å apart, so each k-point near a band edge was put on a line of 16 across the zone, at right angles to those planes. As a check, the sums were repeated with lines of half as many, and with a Fourier series that is smoother from one line to the next, and on a coarser mesh of the interpolated bands, each time with other random shifts. That changes the given tables of Seebeck coefficients and conductivities by 5% or less, with a coefficient's size taken as at least 86 μV/K and at most 500. Any that it changes by over 5%, or doesn't give, is null, as is an axis's coefficient wherever its conductivity is. So is any mass or power factor that rests on one, or itself changes by over 10%, or whose best doping isn't settled.", "The undoped crystal's own electrons and holes change the coefficient by 10 μV/K or more up to 10¹⁸ per cm³ at 300 K, up to 10¹⁹ at 600 K and up to 10²⁰ at 900 K, and the second set's often at heavier doping and lower temperature too. Those values hang on the gap, and on giving electrons and holes the same relaxation time.", "The undoped values hang on the gap, and the coefficient above all on the assumption that electrons and holes have the same relaxation time. At 900 K the two sets disagree even in its sign, so the bands alone don't settle it.", "The remaining notes are on the crystal's structure and ground state.", "Another structure of this formula, one from the Materials Project in space group R-3m, lies 53 meV per atom below the crystal."]}, "run_times": {"this_property": ["r²SCAN single point, 2 runs (4 atoms): 5 s (75 k-points) and 8 s (338 k-points) on 4 vCPUs (AMD EPYC).", "r²SCAN single point with band energies, 4 runs (4 atoms, 196 k-points): from 7 s (bands at 26 k-points) to 13 s (bands at 99 k-points) on 4 vCPUs (AMD EPYC), summing to 36 s.", "r²SCAN+SOC single point with band energies, 20 runs (4 atoms, 196 k-points): from 9 s (bands at 42 k-points) to 91 s (bands at 210 k-points) on 16 vCPUs, summing to 15 min.", "r²SCAN+SOC single point with band energies, 3 runs (4 atoms, 196 k-points): from 13 s (bands at 4 k-points) to 20 s (bands at 8 k-points) on 4 vCPUs (AMD EPYC), summing to 51 s.", "Gaussian-process model of a hybrid's correction to the bands, 3 runs: 2 s each on 4 vCPUs (AMD EPYC), summing to 6 s.", "HSE06+SOC single point with band energies, 2 runs (4 atoms, 49 k-points, light settings): 86 s (bands at 20 k-points) and 91 s (bands at 25 k-points) on 16 vCPUs (AMD EPYC).", "BoltzTraP2, band interpolation and Boltzmann transport, 2 runs (4 atoms, 8 bands, 3,343 irreducible k-points): 4.2 to 4.3 min each on 16 vCPUs (AMD EPYC).", "BoltzTraP2, band interpolation and Boltzmann transport, 2 runs (4 atoms, 8 bands): 2.1 min (2,079 irreducible k-points) and 2.2 min (3,343 irreducible k-points) on 4 vCPUs (AMD EPYC).", "BoltzTraP2, band interpolation and search for valleys (4 atoms, 8 bands, 622 irreducible k-points): 34 s on 4 vCPUs (AMD EPYC).", "Together these used 7.4 vCPU-hours."]}}